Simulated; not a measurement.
{"formula": "BaSr2O3", "space_group": "P-3m1", "property": "point defect", "of": {"defect": "Sr on Ba's site"}, "method": {"name": "r²SCAN supercell at one k-point, searched from several starting structures in PBEsol, corrected for its size, and set against HSE06's band edges", "program": "VASP 6.6.1, with our DFT code for the band edges and the permittivity, and pydefect 0.10.1 for the correction", "known_error": "This sort of defect wasn't checked systematically, but donors' levels deeper than 0.1 eV were 0.4 eV from measured ones on average, and anion vacancies' 0.6 eV; formation energies were 0.5 eV off for Schottky and Frenkel pairs, nearly all in halides, and a like calculation of neutral oxygen vacancies was 0.8 eV off."}, "notes": ["Charges from +2 to −2 were calculated, in a supercell of 54 atoms whose images lie 11.2 Å apart. There, at one mean-value k-point, away from Γ, VASP relaxed 17 defect structures with PBEsol, and then, with r²SCAN, the best at each charge that the defect held. A relaxation stops, often at its first step in the second functional, once it is predicted to gain under 4 meV more in the first or 8 meV in the second, and that gain is counted. One that runs out of steps may have up to 50 meV left. The size correction (after Kumagai and Oba) uses a static permittivity of 23 to 25 by axis.", "O₂ is taken as no richer than at 1000 K and 1 bar, and all else is at 0 K.", "An electron that might trap itself beside it wasn't sought. Only the nearest neighbours are listed, so longer bonds may be left out. HSE06 often makes so wide a gap too narrow, by a few tenths of an eV or, in the widest, by over 2 eV, so levels may lie further from one edge or both than is given, and one just inside the true gap may be missed. The edges' error also passes into the formation energies of charged states, and of those with a shallow or localised carrier.", "The remaining notes are on the crystal's structure and ground state.", "The gap in r²SCAN is typically 20 to 30% too narrow, by our tests."], "caution": "Some of these results are doubtful; see the notes after them.", "structure": {"cell": {"a": 3.731, "c": 9.195}, "sites": [["Ba", "1a", 0, 0, 0], ["Sr", "2d", "1/3", "2/3", 0.3404], ["O", "1b", 0, 0, 0.5], ["O", "2d", "1/3", "2/3", 0.8189]], "relaxed_in": "r²SCAN", "starting_structure": "a calculated one from the Open Quantum Materials Database"}, "values": {"host_band_gap_eV": 4.16, "stable_charges": [0], "transition_levels": [], "formation_energy_with_fermi_level_at_valence_band_top_eV": {"0": -0.21}, "formation_energy_with_fermi_level_in_mid_gap_eV": -0.21, "growth_for_these_energies": {"favours_the_defect": "most", "chemical_potentials_from_elements_at_0_K_eV": {"Sr": -0.43, "Ba": 0.0}, "in_equilibrium_with": ["the phases into which the crystal would decompose, in its place", "solid BaO from the Materials Project", "solid SrO from the Materials Project"]}}, "ground_state": {"method": "r²SCAN", "program": "our DFT code", "energy_above_hull_meV_per_atom": 20, "magnetic_order": "none"}, "notes_on_the_results": {"notes": ["Its formation energy is below zero at every Fermi level, so either the crystal takes up this defect in bulk, or a competing phase that would limit it isn't listed.", "Aligned by the mean electrostatic potential, HSE06's valence-band top lies 0.74 eV below r²SCAN's, and its conduction-band bottom 0.32 eV above r²SCAN's, whose gap is 3.09 eV with the supercell's settings. Unless it is said below, a deep level stays put while those edges move, so its depth changes by that edge's shift.", "At a charge of 0, it has 6 O at 2.63 Å, where Ba had 6 O at 2.72 Å. At a charge of +1 the defect has the localised hole. It is shared by two O, which close from 5.46 to 5.20 Å and hold 50% and 30% of its orbital.", "At a charge of +2 it or the atoms near it can rearrange, but the best such structure that was found misses being stable by 0.32 eV where it comes nearest: it has 6 O at 2.42 to 2.89 Å, where Ba had 6 O at 2.72 Å, and lies 0.5 Å off the site, and 2 O atoms have moved 1.1 Å towards the defect's site, and two O have formed a bond of 1.54 Å.", "These energies put the crystal 20 meV per atom above its competing phases of other formulas, which is within the functional's error, so it is taken as level with them, which narrows the chemical potentials' range or fixes them.", "The following capture's numbers are only for information, and aren't settled, since the energy of one of its two charges isn't. At a charge of +1 the defect can capture an electron from the conduction-band bottom, which frees 3.69 eV. The atoms then move, by 2.1 amu^½ Å in mass-weighted distance, and give 0.71 eV to phonons, so the emission peaks at 2.97 eV. Of that relaxation, 0.40 eV is the correction for the cell's size, mostly for the ions' polarisation beyond it. The motion and its forces are only those within the cell. By the forces that set off that motion, the phonons' mean energy is 35 meV, and so the Huang–Rhys factor is 20. That makes the band 0.37 eV wide at half its height in the cold, and 0.48 eV at 300 K. The two states' parabolas cross 3.1 eV up, which is the classical barrier to capture without light. Any error in HSE06's gap passes into these energies.", "A hole traps itself beside it by 0.47 eV, and in the perfect crystal by 0.47 eV, so the defect hardly binds it, and the energy and levels at a charge of +1 aren't counted.", "These numbers aren't settled, and are only for information. With the Fermi level at the valence-band top, the formation energy came out at −0.35 eV at a charge of +2 and −0.68 eV at +1. A localised carrier's energy is from an orbital of the distorted cell without it, and moves with its band edge from r²SCAN to HSE06. Counted from the valence-band top, the runs put the level (+1/0) at 0.47 eV."]}, "run_times": {"this_property": ["Our DFT code, r²SCAN single point (6 atoms, 72 k-points): 3 s on 4 vCPUs (Intel Xeon 6975P-C).", "Our DFT code, HSE06 single point with band energies (6 atoms, 50 k-points, bands at 1 k-point): 14 s on 16 vCPUs (AMD EPYC).", "Our DFT code, r²SCAN single point with band energies (6 atoms, 243 k-points, bands at 4 k-points): 5 s on 4 vCPUs (Intel Xeon 6975P-C).", "Our DFT code, r²SCAN DFPT Γ-point phonons, permittivity and Born charges with their ground state (6 atoms, 72 k-points, further k-points of its own for the field's response): 23 s on 4 vCPUs (Intel Xeon Platinum 8488C).", "pydefect, finite-size charge corrections, 16 runs: 2 to 4 s each on 4 vCPUs (AMD EPYC), summing to 39 s.", "Its runs, timed or not, include those on the perfect crystal, and any on an element, but not those behind its hull of competing phases."]}}